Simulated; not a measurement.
{"subject": "Segregation of B as an interstitial to the coincidence interface of RuAl(110) with O-terminated α-quartz SiO2(0001)", "series": ["Guests as interstitials at the coincidence interface of RuAl(110) with O-terminated α-quartz SiO2(0001), in which the guest changes", "B as an interstitial at the interfaces of RuAl (CsCl type), in which the other material or the faces that meet changes"], "method": "Plane-wave PAW r²SCAN, at a cutoff of 540 eV, with no spin–orbit coupling, zero-point energy or entropy. The periodic cell has 234 sites and one guest for every 1.26 nm² of the interface, 8.4 Å from its images. Its size is fixed, and its second interface, whose atoms are held, is 13.8 Å away across the RuAl. The learned potential PET-MAD proposed forms at the interface from 78 starts. r²SCAN relaxed 8 of those forms, mostly the likeliest to be lowest. The perfect crystal, in a cell of 128 sites, was searched likewise. The potential also started the guest on the host's sites, with that atom pushed into a hole or onto the face, and in further holes. Forms that DFT found lower from those are included. Throughout, the perfect crystal included, the guest is an added atom. It may prefer another sort of site, which isn't compared here. A guest beside a vacancy wasn't tried, and a large one may lie lower there. Nor was it tried on the sites of the SiO2 or inside that, where it may lie lower. Relaxations ran to 0.015 eV/Å, looser than the program's default, on 3 k-points with a Gaussian smearing of 0.25 eV. Each energy is a single point on 19 k-points, at a smearing of 0.15 eV, with a search for lower electronic states, extrapolated to no smearing. In those the program solves a few k-points and interpolates to the rest, which isn't its default, and the search's trials take a coarser mesh. The other cells' meshes are about as dense. The other methods are such single points on r²SCAN's lowest structures, scaled to their own volume of RuAl: PBEsol (510 eV, lengths × 0.9975) and RPBE (510 eV, lengths × 1.0131). Neighbours are an element's atoms up to 1.25 times as far as its nearest. A segregation energy is a form's energy less that of the guest's lowest form in the perfect crystal, so a negative one means that the interface binds it. Whether the guest would dissolve or precipitate isn't tested.", "known_errors": "In our tests on 6 cases at interfaces, twice the area moved the lowest segregation energy by 0.04 eV on average (8% of the mean size, and at most 0.11 eV), and the change in the work of separation by 0.07 eV on average (8% of the mean size, and at most 0.18 eV). Harder searches on other potentials found a form over 0.05 eV lower, in the bulk or at the interface, in none of 20 random cases, and on the faces in 4 of 20. None of those tests had a compound wire or SiO2. An added guest in a conducting compound has many forms. ", "lab_check": "Too few measurements could be compared to pass or fail our segregation energies at interfaces. Against the only one, a loosely measured enthalpy at Al's interface with Al₂O₃, r²SCAN bound the guest too weakly, by 57% of the measured size.", "clean_interface": {"method": "r²SCAN", "surface_cells_of_wire_and_partner": [10, 6], "angle_between_their_shortest_lattice_vectors_deg": 0.0, "wire_strain_percent": 0, "partner_principal_strains_percent": [1.1, -1.0], "wire_thickness_A": 13.8, "partner_thickness_A": 10.7, "wire_atoms_in_a_full_layer": 20, "wire_atoms_added_at_the_interface": 12, "wires_outer_layers": [{"atoms": 12, "spacing_from_the_partners_first_layer_A": 1.12}], "pairs_across_the_interface": {"Al-O": {"shortest_A": 1.73, "within_2.24_A": {"pairs_per_nm2": 15.1, "mean_A": 1.89}}, "Al-Si": {"shortest_A": 2.64, "within_2.78_A": {"pairs_per_nm2": 0.8, "mean_A": 2.64}}, "Ru-O": {"shortest_A": 2.17, "within_2.54_A": {"pairs_per_nm2": 1.6, "mean_A": 2.18}}, "Ru-Si": {"shortest_A": 3.04, "within_3.08_A": {"pairs_per_nm2": 0.8, "mean_A": 3.04}}}, "work_of_separation_J_m2": 6.27, "parted_face": "The faces keep the interface's own arrangement or number of atoms, so they aren't both perfect.", "work_of_adhesion_against_a_perfect_face_J_m2": 5.44, "work_of_parting_one_layer_within_the_wire_J_m2": 3.55, "bonds_that_the_partners_bare_face_formed_A": {"O-O": [1.61, 1.61, 1.61, 1.61, 1.61, 1.62]}, "partner": "Every layer of it has distorted, by 0.17 to 1.03 Å.", "doubts": ["Some of these results are doubtful; see the notes after them."], "found_by": "learned potentials' searches over translations and the number of the wire's formula units, with the lowest forms relaxed in r²SCAN. The orientation and termination were chosen, and the interface was kept sharp.", "antisites": "The clean interface already has Ru on sites of the crystal's Al (2.4 to 2.6 Å from the plane). Sites here are named by their atoms in the clean cell. So a guest or vacancy in such an atom's place is really on the other sublattice, and its binding includes that antisite's removal, while the other element in its place restores the crystal's order.", "notes_on_the_results": {"doubts": ["It has an electronic state 0.10 eV a cell below the one in which it was relaxed."]}}, "doubts": ["Some of these results are doubtful; see the notes after them."], "in_the_perfect_crystal": [{"form": "interstitial", "r²SCAN": {"nearest_site_of_the_clean_cell_A": 1.49, "guest_to_neighbours_A": {"Al": [1.97, 1.97], "Ru": [2.04, 2.04, 2.04, 2.04]}, "guest_Voronoi_volume_A3": 8.2, "largest_move_of_the_host_A": 0.48, "guest_Bader_charge_e": -1.06}}], "at_the_interface": [{"form": "interstitial, 1.3 Å from the plane, towards the SiO2", "such_places_per_nm2": 0.79, "note": "The guest or the wire has displaced an atom of the other material, so the interface is no longer sharp.", "r²SCAN": {"nearest_site_of_the_clean_cell_A": 1.4, "guest_to_neighbours_A": {"O": [1.32]}, "guest_Voronoi_volume_A3": 13.2, "largest_move_of_the_host_A": 1.82, "guest_Bader_charge_e": 0.88, "segregation_energy_eV": -2.14}}, {"form": "near a site of Al, whose atom it has pushed into a hole, 1.3 Å from the plane", "such_places_per_nm2": 0.79, "r²SCAN": {"site_without_the_guest": {"neighbours": "2 O at a mean 1.94 Å and 2 Ru at a mean 2.50 Å", "Voronoi_volume_A3": 15.4}, "guest_to_the_pushed_atom_A": 2.65, "guest_off_that_site_A": 1.02, "guest_to_neighbours_A": {"Ru": [1.91, 1.94], "Al": [2.54, 2.59, 2.61, 2.65]}, "guest_Voronoi_volume_A3": 15.2, "largest_move_of_the_host_but_for_the_pushed_atom_A": 0.86, "guest_Bader_charge_e": -0.28, "segregation_energy_eV": -1.46}}, {"form": "interstitial, 0.8 Å from the plane", "such_places_per_nm2": 0.79, "r²SCAN": {"nearest_site_of_the_clean_cell_A": 1.5, "guest_to_neighbours_A": {"O": [1.39]}, "guest_Voronoi_volume_A3": 10.4, "largest_move_of_the_host_A": 0.64, "guest_Bader_charge_e": 0.37, "segregation_energy_eV": -1.01}}, {"form": "interstitial, 1.2 Å from the plane", "such_places_per_nm2": 0.79, "r²SCAN": {"nearest_site_of_the_clean_cell_A": 1.16, "guest_to_neighbours_A": {"Ru": [1.99, 2.05, 2.22], "Al": [2.09, 2.17]}, "guest_Voronoi_volume_A3": 12.5, "largest_move_of_the_host_A": 1.04, "guest_Bader_charge_e": -0.76, "segregation_energy_eV": -0.87}}, {"form": "interstitial, 1.4 Å from the plane", "such_places_per_nm2": 0.79, "r²SCAN": {"nearest_site_of_the_clean_cell_A": 1.18, "guest_to_neighbours_A": {"Ru": [2.06, 2.09, 2.22, 2.3, 2.3, 2.48], "Al": [2.11]}, "guest_Voronoi_volume_A3": 11.1, "largest_move_of_the_host_A": 0.94, "guest_Bader_charge_e": -0.49, "segregation_energy_eV": -0.73}}, {"form": "interstitial, 3.4 Å from the plane", "such_places_per_nm2": 0.79, "r²SCAN": {"nearest_site_of_the_clean_cell_A": 1.09, "guest_to_neighbours_A": {"Ru": [1.93, 2.02, 2.06, 2.1, 2.3], "Al": [2.14]}, "guest_Voronoi_volume_A3": 9.4, "largest_move_of_the_host_A": 0.89, "guest_Bader_charge_e": -0.2, "segregation_energy_eV": -0.69}}, {"form": "interstitial, 1.2 Å from the plane", "such_places_per_nm2": 0.79, "r²SCAN": {"nearest_site_of_the_clean_cell_A": 1.37, "guest_to_neighbours_A": {"Ru": [1.96, 2.16, 2.17], "Al": [2.04]}, "guest_Voronoi_volume_A3": 12.3, "largest_move_of_the_host_A": 0.67, "guest_Bader_charge_e": -0.76, "segregation_energy_eV": -0.66}}], "lowest_form": {"segregation_energy_eV": {"r²SCAN": -1.46, "PBEsol": -1.23, "RPBE": -1.14}, "agreement": "The methods agree on the sign. In r²SCAN, PBEsol and RPBE the interface binds the guest. They span 0.32 eV, or 22% of the largest."}, "cohesion": {"method": "The cell is parted between its two materials by 13 Å of vacuum, with a dipole correction, and relaxed. The change in the work of separation is the guest's energy on the faces less that in its lowest form at the interface (Rice and Wang's measure), so a positive one strengthens it and a negative one embrittles it. This is ideal brittle parting, with no plasticity, and it matters only as far as the guest gathers there. r²SCAN relaxed 9 of the potential's forms on the faces. The two materials stay joined at the cell's second interface.", "lab_check": "This sort missed its lab check, of the sign of a guest's effect on adhesion. With the guest in the lowest form that counted on either face, r²SCAN (in some cases r²SCAN+rVV10) had the right sign in 12 of 13 cases where it lowers a measured adhesion, and in 6 of 11 where it raises one (3 of 11 before we found values on oxides' faces unsound, and stopped counting them). With the guest kept on the wire's face those were 9 of 13 and 9 of 11. Most of the measurements are loose, and a bare face can be far more reactive than a real one.", "doubts": ["The bare oxygen-rich face is far more reactive than a real one, and the lowest way of pairing its oxygens wasn't searched for.", "Some of these results are doubtful; see the notes after them."], "with_the_guest_on_the_face_of_the_wire": {"form": "added, 2.4 Å beneath the outermost plane of the face of RuAl, near a site of Ru, whose atom it has pushed out", "r²SCAN": {"site_without_the_guest": {"neighbours": "8 Ru at a mean 2.60 Å and 5 Al at a mean 3.08 Å", "Voronoi_volume_A3": 14.5}, "guest_to_the_pushed_atom_A": 4.93, "guest_off_that_site_A": 0.65, "guest_to_neighbours_A": {"Ru": [2.15, 2.26, 2.32, 2.43, 2.44, 2.46, 2.46], "Al": [2.82, 2.83, 3.15, 3.35, 3.36]}, "guest_Voronoi_volume_A3": 11.9, "largest_move_of_the_host_but_for_the_pushed_atom_A": 0.52, "guest_Bader_charge_e": -0.16, "change_in_work_function_eV": 0.05, "segregation_energy_eV": -2.02}, "change_in_work_of_separation_eV_per_guest": {"r²SCAN": -0.56, "PBEsol": -0.55, "RPBE": -0.57}, "at_this_coverage": {"r²SCAN": {"J_m2": -0.07, "percent_of_the_clean_work": -1.1}}, "agreement": "The methods agree on the sign. In r²SCAN, PBEsol and RPBE it lowers the work of this parting, which may not be the easiest. They span 0.02 eV, or 4% of the largest."}, "with_the_guest_on_the_face_of_the_other_material": "No value is given. That parting may be the easier one.", "notes_on_the_results": {"doubts": ["In a form that counts on the faces, the pushed Ru atom lies 4.9 Å from the guest. So they're nearly two separate defects, which may gain more by parting further than was allowed.", "In r²SCAN and RPBE, on the faces, the cell without the guest is magnetic, which may be an artefact.", "The clean RuAl parts more easily within itself, so this isn't where the joint would break, and its own atoms may also gain by staying on the other face.", "So its faces are metastable, and the value of a guest that disturbs them is unsure by up to about 1.3 eV."]}}, "structure": {"about": "The lowest form at the interface, relaxed in r²SCAN, in Å, from the guest outwards. The interface is normal to z.", "cell": [[0.0, 8.436, 0.0], [-14.914, 0.0, 0.0], [-0.48, -0.466, 24.499]], "atoms": "B 0.00 0.00 0.00; Ru -1.35 -0.09 -1.35; Ru 1.58 0.07 -1.13; Al 0.18 -2.20 -1.26; Al 0.07 2.14 -1.47; Al -2.46 -0.04 0.87; Al 1.55 1.99 0.81; O 0.16 2.57 1.86; O -2.14 1.22 2.05; Al 3.08 -0.36 0.80; Al 0.13 -0.02 -3.47; O -2.54 -1.41 1.93; O 2.79 1.12 1.90; O 0.72 -0.84 3.40; Al -2.70 2.12 -1.32; Si -1.07 2.06 2.86; O 2.62 -1.88 1.77; O 0.25 -3.09 2.17; Si 1.37 -2.21 2.85; Ru -3.00 -2.14 -1.25; Al 3.05 -2.12 -1.47; Al 3.24 2.05 -1.38; Ru -1.40 -2.15 -3.34; Ru -1.39 2.08 -3.44; Ru 1.56 -2.14 -3.39; Ru 1.64 2.07 -3.40; Al 0.01 -4.22 0.88; O -0.37 1.36 4.14; Ru -4.20 0.04 -1.25; Ru 1.72 4.03 -0.90; Al -2.86 -0.01 -3.50; Ru -1.35 4.23 -1.20; Al 3.11 -0.03 -3.40; Si 0.24 -0.02 4.70; Ru 4.61 -0.08 -1.11; Ru -4.39 1.92 0.53; Al 3.34 -3.42 0.83; Si -3.50 -2.23 2.88; Al -2.94 -4.12 0.61; O -1.86 3.36 3.40; Si 3.94 1.89 2.83; Al 0.14 4.18 -3.38; O 2.08 -2.97 4.09; O 3.06 3.11 3.45; O -4.03 -3.49 1.96; O -2.72 -2.78 4.19; Ru -1.38 -0.03 -5.55; O -0.89 -0.76 5.61; Ru 1.60 -0.04 -5.53; O 1.56 0.21 5.60; Al 0.12 2.08 -5.51; Ru -4.33 -2.17 -3.36; Ru -4.44 2.06 -3.28; Al 0.08 -2.14 -5.53; Al -5.93 -0.07 0.70; O 5.21 2.28 1.92; Ru -5.53 -2.11 -1.11; O 4.45 0.92 3.99; O -4.78 -1.40 3.45; Al -2.85 4.15 -3.41; Ru 4.57 -2.15 -3.43; Ru 4.65 2.07 -3.40; Ru -4.41 4.10 -1.33; Al 3.06 4.18 -3.40; Al 6.24 0.09 0.91; O 4.79 -3.55 2.04; Ru 4.58 4.19 -1.28; O -3.45 -0.11 5.35; O 4.75 -1.69 3.98; Al 5.92 -2.17 -1.35; Al -2.83 -2.14 -5.51; Ru -6.13 2.04 -1.15; Al -2.91 2.07 -5.52; Ru 6.20 2.05 -1.23; Al 3.06 -2.15 -5.50; O -5.60 2.88 2.14; Al 3.08 2.08 -5.53; Si -2.26 -4.23 4.72; Al -5.83 -0.05 -3.37; Si 2.65 4.09 4.68; O 1.54 3.42 5.63; Si -4.90 -0.32 4.66; O 6.32 -1.41 1.98; Si -2.30 -0.56 6.39; O -5.43 1.06 4.02; Al 5.74 3.65 0.85; Si 5.68 -2.52 2.96; Al 6.04 -0.09 -3.42; Si 4.97 -0.34 4.85; Ru -4.38 -0.07 -5.49; Al -5.61 -4.13 1.05; Ru -1.39 4.18 -5.51; O -0.96 -4.11 5.66; Ru 1.59 4.19 -5.51; Ru 4.57 -0.04 -5.52; Si 2.57 -0.38 6.70; Si -6.44 1.78 2.98; O 4.08 -0.47 6.17; O -7.13 0.68 1.97; O -3.49 3.54 5.55; O -0.21 2.22 7.11; Si 0.22 3.66 6.52; Ru -7.41 -0.14 -1.29; Al 0.12 -0.03 -7.67; O 2.15 -1.87 7.14; Ru -7.34 -2.43 0.53; O -2.18 0.58 7.53; O -2.67 -1.95 7.15; O 3.98 -4.04 5.52; Al -5.89 4.15 -3.42; Ru -1.39 2.07 -7.62; Ru 1.57 2.09 -7.62; Ru -1.42 -2.13 -7.64; Ru 1.58 -2.15 -7.62; Al 6.09 4.21 -3.39; Al -2.92 -0.01 -7.63; Ru -4.37 4.20 -5.48; Al 3.07 -0.02 -7.63; Ru -7.25 -2.16 -3.26; Ru 4.58 4.18 -5.49; Al -5.83 2.07 -5.52; O -5.94 -0.85 5.78; Al -5.89 -2.15 -5.52; Ru -7.39 2.04 -3.37; O 6.51 -0.15 5.28; O 2.61 0.61 7.98; Al 6.06 2.06 -5.55; O 6.79 -3.32 3.84; Al 6.11 -2.14 -5.48; Si -1.20 1.65 8.25; Ru -7.36 4.21 -1.13; O 0.51 -3.80 7.77; O 7.35 2.56 3.83; Al 0.07 4.20 -7.62; O 4.40 2.44 7.22; Si 1.31 -2.53 8.34; Si -4.89 3.78 6.33; Ru -4.35 -2.15 -7.59; O 0.32 -1.42 8.92; Ru -4.39 2.09 -7.63; O -6.04 -4.24 5.25; Ru 4.57 -2.14 -7.56; Ru 4.57 2.08 -7.63; Ru -7.34 -0.02 -5.47; Si 4.97 3.84 6.66; O -5.28 2.40 7.09; Al -2.86 4.17 -7.65; Al 3.08 4.18 -7.63; Si 3.59 1.80 8.46; Si -3.75 -2.50 8.23; O -4.77 -3.47 7.42; O -0.36 1.00 9.44; O 6.43 3.62 6.01; O -2.05 2.86 8.89; Al -5.86 -0.04 -7.62; Si -7.55 3.89 4.73; Al 6.07 -0.02 -7.62; Si -7.36 -0.52 6.47; Ru -1.44 -0.01 -9.75; Al 0.02 -2.11 -9.69; Al 0.11 2.08 -9.73; Ru 1.62 -0.06 -9.83; O 2.66 2.91 9.15; O 5.07 -3.52 7.85; O -4.51 -1.25 8.89; Si 0.17 -0.36 10.13; Ru 7.56 4.15 -5.49; O 7.04 -1.84 7.24; O 2.29 -2.99 9.56; Al -2.91 2.09 -9.68; Al 3.00 2.13 -9.66; Al 3.12 -2.15 -9.64; Al -2.90 -2.13 -9.77; O -3.07 -3.31 9.43; O -7.25 0.71 7.51; Si -6.26 1.78 8.22; Al -5.88 4.20 -7.63; O 5.24 -1.22 9.07; Al 6.08 4.19 -7.61; Si 6.10 -2.42 8.43; O 4.65 1.27 9.55; Ru -4.38 -0.01 -9.80; Ru 1.53 4.23 -9.75; Ru -1.38 4.18 -9.83; Ru 4.52 0.04 -9.79; Ru 7.55 -2.14 -7.60; O -5.45 1.06 9.42; Ru 7.58 2.08 -7.63; Si -2.35 3.86 10.11; O 1.51 0.00 10.98; Si -4.88 -0.28 10.13; O -0.89 -0.95 11.20; Al -5.77 -2.10 -9.62; Si 5.15 -0.10 10.22; Si 2.57 -4.40 10.28; Ru -4.40 4.19 -9.75; Al 5.96 -2.08 -9.61; Ru 4.62 4.17 -9.74; Al -5.87 2.08 -9.78; Al 6.13 2.09 -9.67; Al 0.00 0.15 -11.67; O -1.08 -4.03 10.96; O -3.68 0.15 11.14; O -7.12 2.98 8.87; Ru 1.60 -2.15 -11.64; O 1.41 3.64 11.39; Ru -1.50 2.19 -11.76; O -3.25 3.08 11.25; Ru 1.65 2.08 -11.82; O 4.09 -0.57 11.41; Al -2.89 -0.27 -11.79; Ru -1.21 -2.13 -11.92; O 6.98 -3.09 9.60; Ru 7.56 -0.04 -9.76; Al 2.98 -0.08 -12.09; O -5.93 -1.06 11.11; Ru 4.52 1.99 -11.63; O 3.85 -4.34 11.28; Al -2.97 -3.94 -11.72; Al 3.10 4.17 -11.62; Al 0.17 4.11 -12.05; Ru -4.15 2.05 -11.88; Ru 4.54 -2.11 -11.72; O 6.45 0.05 11.15; Ru -4.70 -2.11 -11.93; Ru 7.53 4.28 -9.88; Si -7.39 3.92 10.15; Al -5.91 0.17 -11.81; O 6.43 3.19 11.10; Al 6.12 -0.14 -11.75; O -6.09 -4.23 11.07; Al -5.75 3.93 -11.79; Ru 7.53 -2.26 -11.55; Al 5.86 4.19 -12.04; Ru 7.40 2.12 -11.85"}, "notes_on_the_results": {"doubts": ["A form at the interface that relaxed about 0.7 eV lower isn't counted, since in it the materials mixed.", "In r²SCAN, at the interface, the final single point has forces of up to 0.27 eV/Å, so the form may lie somewhat lower.", "In r²SCAN and RPBE, at the interface, the cell without the guest is magnetic, which may be an artefact."]}, "run_times": ["relaxations with the learned potential PET-MAD, which propose the guest's sites, 4 runs (128 to 234 atoms): 141 to 1,773 s each on 16 vCPUs (AMD EPYC, Intel Xeon).", "r²SCAN relaxation, 3 runs (128 to 129 atoms): 159 to 234 s each on 8 vCPUs (AMD EPYC, Intel Xeon).", "r²SCAN single point, with a search for lower electronic states, in the DFT code, 6 runs (128 to 235 atoms): 33 to 227 s each on one H100.", "r²SCAN single point, with a search for lower electronic states, in the DFT code (129 atoms): 369 s on 16 vCPUs (AMD EPYC).", "PBEsol stresses of the perfect crystal, for its lattice, in the DFT code (2 atoms): 5 s on 16 vCPUs (AMD EPYC).", "PBEsol single point, with a search for lower electronic states, in the DFT code (129 atoms): 121 s on 16 vCPUs (AMD EPYC).", "PBEsol single point, with a search for lower electronic states, in the DFT code (128 atoms): 25 s on one H200.", "RPBE stresses of the perfect crystal, for its lattice, in the DFT code (2 atoms): 5 s on 16 vCPUs (AMD EPYC).", "RPBE single point, with a search for lower electronic states, in the DFT code (129 atoms): 188 s on 16 vCPUs (Intel Xeon).", "RPBE single point, with a search for lower electronic states, in the DFT code (128 atoms): 24 s on one H200.", "r²SCAN relaxation, 15 runs (234 to 235 atoms): 197 to 780 s each on 16 vCPUs (AMD EPYC, Intel Xeon, Intel Xeon 6975P-C).", "r²SCAN single point, with a search for lower electronic states, in the DFT code, 7 runs (234 to 235 atoms): 1,387 to 4,056 s each on 32 vCPUs (AMD EPYC, Intel Xeon).", "r²SCAN relaxation, 25 runs (234 to 235 atoms): 19 to 356 s each on one H100.", "PBEsol single point, with a search for lower electronic states, in the DFT code, 4 runs (234 to 235 atoms): 45 to 64 s each on one H100.", "PBEsol single point, with a search for lower electronic states, in the DFT code (234 atoms): 530 s on 32 vCPUs (Intel Xeon).", "RPBE single point, with a search for lower electronic states, in the DFT code, 4 runs (234 to 235 atoms): 59 to 74 s each on one H100.", "RPBE single point, with a search for lower electronic states, in the DFT code (234 atoms): 902 s on 32 vCPUs (AMD EPYC).", "r²SCAN relaxation, in which at least one calculation stopped for want of memory: 857 s on 16 vCPUs (AMD EPYC).", "r²SCAN relaxation (234 atoms): 1,301 s on 32 vCPUs (Intel Xeon)."]}